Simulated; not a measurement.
{"formula": "Na7Ga2P5", "space_group": "P2_1/m", "property": "relaxed structure and formation energy", "method": {"name": "r²SCAN", "program": "dft", "known_error": "On compounds other than oxides and halides in our tests, it missed measured formation enthalpies by 0.06 eV per atom and volumes by 1.6% on average. Its competing phases and elements may have used any of our builds. Put on one zero, their energies agreed within 0.13 meV per atom in nine of ten, but about one magnetic run in fifty ended in another state."}, "notes": ["A learned potential took the relaxation's first steps, and DFT finished it. No distortion of lower symmetry was looked for, except any that an order of spins or orbitals brings, so the crystal may be unstable against one.", "The hull is built from a list of measured and predicted phases of these elements, in the same method. Most of those were relaxed by a learned potential and then loosely by DFT, which in a few left the potential's cell as it was.", "A label such as Na1 counts that element's sites, in the structure's order.", "Our list of phases has no other structure of this formula, so none was compared.", "The gap in r²SCAN is typically 20 to 30% too narrow, by our tests."], "structure": {"cell": {"a": 7.017, "b": 12.292, "c": 7.437, "beta": 118.03}, "sites": [["Na", "2e", 0.0661, 0.25, 0.2593], ["Na", "2e", 0.2536, 0.25, 0.8467], ["Na", "2e", 0.6167, 0.25, 0.4072], ["Na", "4f", 0.3076, 0.5783, 0.8847], ["Na", "4f", 0.3922, 0.075, 0.5832], ["Ga", "4f", 0.0864, 0.5869, 0.1699], ["P", "2e", 0.7103, 0.25, 0.8307], ["P", "4f", 0.027, 0.5878, 0.4668], ["P", "4f", 0.2672, 0.0759, 0.1436]], "relaxed_in": "r²SCAN", "before_relaxation": {"source": "a guess, made by putting other elements into another crystal's structure, and relaxing or resizing it with learned potentials", "space_group": "P2_1/m", "cell": {"a": 7.026, "b": 12.298, "c": 7.439, "beta": 118.05}, "sites": [["Na", "2e", 0.0677, 0.25, 0.2598], ["Na", "2e", 0.2559, 0.25, 0.851], ["Na", "2e", 0.6208, 0.25, 0.4098], ["Na", "4f", 0.3081, 0.5791, 0.8847], ["Na", "4f", 0.3942, 0.0761, 0.5841], ["Ga", "4f", 0.0853, 0.5862, 0.169], ["P", "2e", 0.7112, 0.25, 0.8322], ["P", "4f", 0.0267, 0.5877, 0.4669], ["P", "4f", 0.2676, 0.0763, 0.1435]]}}, "values": {"formation_energy_eV_per_atom": -0.538, "energy_above_hull_meV_per_atom": 0, "cohesive_energy_eV_per_atom": 2.69, "band_gap_eV": 1.11, "gap_is_direct": false, "least_direct_gap_eV": 1.25, "density_g_per_cm3": 2.67, "volume_Å3_per_atom": 20.22, "magnetic_order": "none", "dimensions_of_bonding": 3, "is_polar": false, "nearest_neighbours_Å": {"P–P": 2.29, "Ga–P": 2.43, "Na–P": 2.79}, "neighbours": {"Na1": "5 P (2 at 2.91, 1 at 2.99 and 2 at 3.13 Å) and 2 Na at 3.14 Å", "Na2": "5 P (2 at 3.00, 2 at 3.04 and 1 at 3.26 Å) and 2 Ga at 3.07 Å [1 more P at 3.76 Å]", "Na3": "5 P (1 at 2.90, 2 at 2.98 and 2 at 3.15 Å) [distorted NaP₅ square pyramid]", "Na4": "5 P at 2.79 to 3.28 Å, 4 Na at 3.10 to 3.25 Å and 1 Ga at 3.16 Å", "Na5": "5 P at 2.79 to 3.04 Å and 1 Na at 3.00 Å", "Ga": "4 P (2 at 2.43, 1 at 2.46 and 1 at 2.48 Å), 3 Na (1 at 3.07, 1 at 3.16 and 1 at 3.24 Å) and 1 Ga at 3.09 Å [GaP₄ tetrahedron, angles 102 to 113°]", "P1": "2 Ga at 2.46 Å (109° apart) and 7 Na at 2.90 to 3.26 Å", "P2": "1 P at 2.29 Å, 1 Ga at 2.43 Å (P–P–Ga 108°) and 7 Na at 2.79 to 3.28 Å", "P3": "2 Ga at 2.43 and 2.48 Å (78° apart) and 7 Na at 2.81 to 3.15 Å"}, "lowest_mixture_of_other_formulas": [{"formula": "Na3GaP2", "space_group": "P2_1/c", "share_of_atoms": 0.857, "formation_energy_eV_per_atom": -0.542, "structure_is_by_analogy": true}, {"formula": "NaP", "space_group": "P2_1/c", "share_of_atoms": 0.143, "formation_energy_eV_per_atom": -0.514, "structure_is_by_analogy": true}], "energy_above_that_mixture_meV_per_atom": 0}, "notes_on_the_results": {"notes": ["Through its 5 P, Na1 shares edges with 8 Na and 2 Ga, and corners with 14 Na (Na–P–Na 108 to 157°) and 4 Ga. Through their 5 P, Na2 and Na3 each share edges with 10 Na and 2 Ga, and corners with 10 Na (Na–P–Na 108 to 148°) and 4 Ga. Through their 5 P, Na4 and Na5 each share a face with 1 Na, edges with 8 Na and 2 Ga, and corners with 11 Na (Na–P–Na 88 to 157°) and 4 Ga. Through its 4 P, Ga shares edges with 7 Na and 1 Ga, and corners with 14 Na and 1 Ga (Ga–P–Ga 109°).", "The formation energy is relative to bcc Na, α-Ga and black P (measured enthalpies usually start from red P or else from white P, which lies higher).", "The NaP in the mixture lies 4 meV per atom below a measured form, which is in space group P2_12_12_1 (COD 1528277).", "The relaxed crystal is itself among the listed phases, one built by analogy with a form of Na₇Al₂Sb₅.", "No moments survive from a start with parallel spins.", "The band gap is indirect, from the zone-boundary point k = (0.5, 0, −0.5) to Γ. The least direct gap lies at a point near k = (0.14, 0, −0.03). Here k is in the reciprocal axes of the conventional cell."]}, "run_times": {"relaxation_and_ground_state": ["The learned potential PET-MAD, first guess at the structure, which DFT may not use (28 atoms): 15 s on 4 vCPUs (Intel Xeon).", "r²SCAN single point, 2 runs (28 atoms): 14 s (81 k-points) and 16 s (18 k-points, spin-polarised) on 16 vCPUs (Intel Xeon).", "r²SCAN relaxation (28 atoms, 18 k-points, 5 steps): 17 s on 16 vCPUs (Intel Xeon).", "r²SCAN single point with band energies, 3 runs (28 atoms, 18 k-points): from 8 s (bands at 22 k-points) to 20 s (bands at 33 k-points) on 16 vCPUs (Intel Xeon), summing to 48 s.", "Together these used 26 vCPU-minutes."]}}